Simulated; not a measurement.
{"formula": "Cu2HgSiTe4", "space_group": "I-42m", "property": "point defect", "of": {"defect": "Al on Si's site"}, "method": {"name": "HSE06 supercell at one k-point, with the atoms relaxed from where r²SCAN+rVV10 left them after a search in PBEsol, and corrected for its size, with r²SCAN+rVV10's changes of energy in a larger supercell of 128 atoms", "program": "VASP 6.6.1, with our DFT code for the band gap and the permittivities, and pydefect 0.10.1 for the correction", "known_error": "Only two deep acceptors' levels were checked, which were 0.06 and 0.13 eV deeper than measured; those tests had no larger supercell and no relaxation in the hybrid."}, "notes": ["Charges from +1 to −1 were calculated, in a supercell of 48 atoms whose images lie 11.3 Å apart. There, at one mean-value k-point, away from Γ, VASP relaxed nine defect structures with PBEsol, and then, with r²SCAN+rVV10, the best at each charge that the defect held. A relaxation stops, often at its first step in the second functional, once it is predicted to gain under 4 meV more in the first or 8 meV in the second, and that gain is counted. One that runs out of steps may have up to 50 meV left. The size correction (after Kumagai and Oba) uses a static permittivity of 13.5 to 16.0 by axis, from our DFT code's perturbation theory with r²SCAN. That functional gives this crystal a direct gap of only 0.36 eV, so the permittivity is a rough one, from a coarse k-mesh that avoids the points of high symmetry.", "Only the nearest neighbours are listed, so longer bonds may be left out.", "A shallow level's depth isn't the hybrid's own, since the model takes its mass and permittivity from the study in r²SCAN.", "The remaining notes are on the crystal's structure and ground state.", "The ground state's two gaps alone don't show whether spin–orbit coupling has inverted the bands.", "r²SCAN+rVV10 puts Cu's and Ag's filled d levels too high, so such a compound's gap is typically 0.6 to 1.1 eV too narrow, and can close.", "With spin–orbit coupling a gap in r²SCAN+rVV10 is usually too narrow, unless the bands are inverted, so it needn't be nearer the real one than the gap without."], "caution": "Some of these results are doubtful; see the notes after them.", "structure": {"cell": {"a": 6.116, "c": 11.78}, "sites": [["Cu", "4d", 0, 0.5, 0.25], ["Hg", "2a", 0, 0, 0], ["Si", "2b", 0, 0, 0.5], ["Te", "8i", 0.2295, 0.2295, 0.3646]], "relaxed_in": "r²SCAN+rVV10", "starting_structure": "a calculated one from the Materials Project"}, "values": {"host_band_gap_eV": 0.84, "stable_charges": [0, -1], "transition_levels": [{"charges": "0/-1", "above_valence_band_eV": 0.02, "below_conduction_band_eV": 0.82, "kind": "shallow acceptor"}]}, "ground_state": {"method": "r²SCAN+rVV10", "program": "our DFT code", "energy_above_hull_meV_per_atom": 0, "magnetic_order": "none"}, "notes_on_the_results": {"notes": ["VASP then relaxed the perfect cell and two of the defect's structures in HSE06, on the same lattice but without dispersion forces. The perfect cell's atoms moved by up to 0.04 Å, which gained 0.10 eV, and the defect's structures were given the same moves beforehand. The valence-band top is the perfect cell's highest level, moved by r²SCAN's step from its k-point to the true top. The gap of 0.84 eV is HSE06's by our DFT code on r²SCAN's structure, less the 0.01 eV by which relaxing narrowed it at the cell's k-point. These values leave out spin–orbit coupling, which narrows the ground state's gap by 0.16 eV.", "With r²SCAN+rVV10, VASP also relaxed the states that are stable or nearly so in a larger supercell, of 128 atoms whose images lie 17.0 Å apart, and corrected them likewise. That changed their energies by +0.02 eV at −1. HSE06 wasn't run in that cell, and its energies at those charges are given the same changes.", "As the Fermi level rises through the gap, the defect's charge goes from 0 to −1. (0/−1) is shallow: no deeper state of its hole was found, and a hydrogen-like model with a calculated band mass of 0.4 free-electron masses binds it by roughly 0.024 eV. No positive state was found to be stable in the gap.", "Counting from the valence-band top, the study from r²SCAN+rVV10's energies, in HSE06's gap of 0.85 eV on r²SCAN's structure, has (0/−1) shallow, about 0.024 eV from the valence-band top by a hydrogen-like model.", "At a charge of −1, it has 4 Te at 2.60 Å, where Si had 4 Te at 2.52 Å.", "In HSE06 some of the charge is in a band at a charge of 0, so that state is left out.", "The defect's own relaxation in HSE06 gained 0.01 eV at −1.", "These further numbers aren't settled. A state at a charge of 0 isn't counted, since some of the charge is in a band. If it is counted, then by HSE06's own states, at 0 and −1, (0/−1) lies 0.14 eV above the valence-band top. The energy of so spread a hole depends on the cell. At its one k-point, the perfect crystal's highest filled level lies 0.16 eV below the valence-band top, and the hole gains up to 0.10 eV by exchange with itself."]}, "run_times": {"this_property": ["Our DFT code, r²SCAN single point, 2 runs (8 atoms): 7 s (75 k-points) and 16 s (200 k-points) on 4 vCPUs (AMD EPYC).", "Our DFT code, r²SCAN single point with band energies, 4 runs (8 atoms, 5×5×5 k-mesh): from 11 s (bands at 3 k-points) to 19 s (bands at 70 k-points) on 4 vCPUs (AMD EPYC), summing to 55 s.", "Our DFT code, HSE06 single point with band energies (8 atoms, 75 k-points, bands at 2 k-points): 59 s on 16 vCPUs (AMD EPYC).", "Our DFT code, HSE06 single point (8 atoms, 75 k-points): 40 s on 16 vCPUs (AMD EPYC).", "Our DFT code, r²SCAN DFPT permittivity and Born charges with their ground state (8 atoms, 75 k-points): 3.9 min on 16 vCPUs (AMD EPYC).", "Our DFT code, r²SCAN DFPT Γ-point phonons with their ground state (8 atoms, 75 k-points): 12 min on 16 vCPUs (AMD EPYC).", "pydefect, finite-size charge corrections, 10 runs: 2 to 4 s each on 4 vCPUs (AMD EPYC), summing to 29 s.", "Its runs, timed or not, include those on the perfect crystal, and the semilocal search for the defect's structures."]}}